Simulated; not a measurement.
{"film": "amorphous InGaZnO₄", "defect": "an oxygen vacancy", "method": "Plane-wave PAW DFT in VASP 6.6.1, with the potentials In_d, Ga_d_GW, Zn, O and H, at 450 eV, in a periodic amorphous cell of about 72 metal atoms, made self-consistent at the one k-point (¼, ¼, ¼). Each run begins with a rough one in PBEsol, which in a charged cell gives a BRMIX warning, as it starts from neutral atoms. Every run is a single point at a structure that r²SCAN relaxed in our DFT code, in a cell that a learned potential had quenched. A defect's structure is a minimum from a search about one site. It needn't be the lowest there, nor its charge the stable one. The cell has one defect for about 100 O, and a uniform background cancels any charge. Its O are matched to the perfect film's by the least movement, which also names any vacant site, and a distance from the defect is from the nearest of that site and its H. The O K edge is the absorption of X-rays by one O's 1s electron, in the dipole approximation, as the mean of three polarisations. The cell is made self-consistent, without spin, with a whole 1s electron or half of one taken from that O and from the cell, in the meta-GGA r²SCAN or LAK. With that density held, the empty levels are found at four special k-points. A line's energy is its level, plus the cost in total energy of the whole hole in the same functional, plus one constant for each method, which puts crystalline ZnO's highest peak at 537.6 eV, the median of seven published spectra, which span 1.1 eV. Lines are Gaussians, 1 eV wide at half height, and there are no vibrations or excitations of a second electron. Everything is for 528 to 548 eV. The edge is where the cross-section first reaches 0.25 Mb, the mean energy is weighted by it, and a peak is a maximum that stands out by 3% of the highest. An initial-state shift is the depth of r²SCAN's 1s level with no hole, less the mean in the perfect cell. For that, the levels of the half of the atoms that lie furthest from the defect are aligned with the perfect cell's. The O is the hydroxyl's, or at a vacancy the one within 4 Å whose level the vacancy changes most, up or down. It's compared with the O at the same site of the perfect film. A film's spectrum would be the mean over all its O. The initial-state shifts aren't corrected for the charged defect's periodic images or background. In, Ga and Zn count as bonded to O within 2.65, 2.35 and 2.5 Å, and to H within 2.45, 2.2 and 2.25, and H to O within 1.3.", "film's_making": "The film is modelled by 8 cubic, periodic and stoichiometric cells of 168 atoms, with no surface and no hydrogen of their own. A learned potential cooled each from a melt, at 10 K/ps from 1,900 to 700 K, at no pressure. r²SCAN relaxed the cells to zero pressure, though a cube keeps a shear stress of about 1 GPa, and aged them: it put a vacancy (neutral, and +2) or a proton at each O, or a hydride beside each metal atom, relaxed, undid that and relaxed again, and kept any form that was over 0.04 eV lower with no O–O or metal–metal bond. A wider search can still find lower ones. A sputtered or ALD film isn't made so, and its structure may differ.", "known_errors": "At three sites in r²SCAN with a whole hole, a 3×3×3 mesh in place of the four k-points changed the cross-section by 1% on average, and moved the edge and peaks by at most 0.1 eV, though a faint peak can come or go. No larger cell was tried, and no second code has repeated a spectrum.", "lab_check": "Six measured peaks of crystalline β-Ga₂O₃, In₂O₃ and Mg(OH)₂ were compared with our nearest ones. On the scale that we had fixed beforehand, from the highest peaks of ZnO and MgO, r²SCAN's with a whole hole were 1.0 eV off on average, or 30% of the peaks' spacing, which misses our bar of 15%. That matched different peaks of MgO, so after seeing the spectra we set the scale here on ZnO alone. On it the miss is 0.5 eV (15%) with a whole hole in either functional, which is no fresh test. Half a hole does as well on the oxides, but gives no separate first peak in the hydroxide. The heights weren't checked, and we found no measured spectrum of a film like these or of a defect.", "series": "O K edges: oxygen vacancies in amorphous InGaZnO₄", "cell": {"name": "cell 2, site 136", "atoms_with_no_defect": "In24 Ga24 Zn24 O96", "side_Å": 12.93, "film's_density_g/cm³": 5.84}, "charge": "+2", "metals_about_the_vacant_site_in_the_perfect_film": "GaZn2", "atoms_within_4_Å_of_the_defect_or_described_below,_by_their_numbers_in_this_cell,_xyz_in_Å": "the vacant site: 0.00 0.00 0.00; Zn 71: 1.70 -1.30 0.75; O 113: 1.70 -1.68 -1.20; O 165: -0.60 -2.87 -0.02; Zn 51: -2.71 0.45 1.12; O 95: 2.62 0.18 1.90; O 123: 0.59 2.68 1.86; O 138: -3.20 -0.87 -0.40; O 77: -0.14 -0.67 -3.27; Ga 32: 1.64 -0.77 -2.82; O 114: -1.88 0.85 2.77; Zn 49: -2.27 -2.43 -1.02; O 121: 2.32 0.88 -2.48; O 133: -3.08 1.78 -0.24; Ga 43: 0.83 -3.34 -1.06; Zn 52: 3.05 1.77 -1.02; O 92: 1.43 -2.27 2.56; Ga 35: 2.28 2.02 2.23; Zn 65: -0.45 1.89 3.42", "about_this_form": ["The film doesn't go back once this defect is undone, so its changes include a lasting rearrangement."], "O": "atom 92", "is": "the most changed O within 4 Å", "neighbours_(and_how_many_O_each_metal_has)": "Ga at 1.89 Å (4 O), Ga at 2.04 Å (5 O), Zn at 2.08 Å (4 O), Zn at 2.16 Å (4 O)", "from_the_defect_Å": 3.71, "in_the_perfect_film": "Ga at 1.80 Å (4 O), Zn at 1.90 Å (4 O), Zn at 1.95 Å (4 O)", "moved_from_there_Å": 1.19, "initial-state_shift_in_r²SCAN_eV": 0.64, "of_which_the_change_from_the_perfect_film_eV": 0.82, "absorption_in_the_perfect_film": {"cross-section_in_Mb_at_every_0.5_eV_from_528_eV": {"r²SCAN, whole hole": "0.00 0.00 0.00 0.00 0.00 0.01 0.03 0.09 0.18 0.30 0.44 0.67 0.89 1.06 1.16 1.19 1.11 0.95 0.83 0.73 0.64 0.55 0.48 0.46 0.47 0.46 0.46 0.47 0.45 0.43 0.42 0.40 0.39 0.36 0.34 0.33 0.31 0.29 0.29 0.28 0.25", "r²SCAN, half a hole": "0.00 0.00 0.00 0.00 0.00 0.02 0.05 0.11 0.18 0.26 0.38 0.52 0.67 0.84 1.03 1.21 1.22 1.17 1.17 1.08 0.92 0.74 0.64 0.64 0.62 0.59 0.61 0.59 0.56 0.54 0.52 0.52 0.48 0.42 0.40 0.38 0.36 0.34 0.32 0.28 0.27", "LAK, whole hole": "0.00 0.00 0.00 0.00 0.00 0.01 0.04 0.11 0.21 0.32 0.49 0.74 0.95 1.08 1.13 1.13 1.07 0.91 0.77 0.68 0.59 0.52 0.46 0.44 0.45 0.44 0.44 0.45 0.44 0.42 0.40 0.39 0.38 0.34 0.32 0.32 0.30 0.28 0.27 0.26 0.24"}, "peaks_in_eV_(and_Mb)": {"r²SCAN, whole hole": "535.4 (1.19)", "r²SCAN, half a hole": "535.7 (1.24)", "LAK, whole hole": "535.4 (1.14)"}, "edge_eV": {"r²SCAN, whole hole": 532.29, "r²SCAN, half a hole": 532.45, "LAK, whole hole": 532.18}, "mean_energy_eV": {"r²SCAN, whole hole": 538.46, "r²SCAN, half a hole": 538.84, "LAK, whole hole": 538.34}}, "absorption_with_the_defect": {"cross-section_in_Mb_at_every_0.5_eV_from_528_eV": {"r²SCAN, whole hole": "0.00 0.00 0.00 0.00 0.00 0.00 0.01 0.03 0.11 0.27 0.52 0.79 1.06 1.37 1.40 1.20 0.93 0.75 0.77 0.78 0.68 0.52 0.48 0.51 0.53 0.58 0.62 0.62 0.57 0.49 0.41 0.36 0.33 0.30 0.29 0.29 0.30 0.30 0.29 0.31 0.32", "r²SCAN, half a hole": "0.00 0.00 0.00 0.00 0.00 0.00 0.02 0.07 0.16 0.30 0.43 0.59 0.81 1.10 1.43 1.49 1.20 1.04 1.07 0.99 0.79 0.69 0.64 0.61 0.66 0.76 0.84 0.83 0.73 0.62 0.54 0.48 0.41 0.37 0.36 0.36 0.36 0.35 0.35 0.35 0.36", "LAK, whole hole": "0.00 0.00 0.00 0.00 0.00 0.00 0.02 0.06 0.17 0.34 0.55 0.75 1.01 1.34 1.39 1.14 0.86 0.74 0.77 0.74 0.62 0.47 0.46 0.48 0.49 0.54 0.60 0.60 0.56 0.49 0.40 0.35 0.33 0.31 0.29 0.29 0.30 0.30 0.29 0.30 0.31"}, "peaks_in_eV_(and_Mb)": {"r²SCAN, whole hole": "534.8 (1.43), 537.3 (0.79), 541.2 (0.63)", "r²SCAN, half a hole": "535.3 (1.52), 541.2 (0.85)", "LAK, whole hole": "534.8 (1.42), 541.2 (0.61)"}, "edge_eV": {"r²SCAN, whole hole": 532.45, "r²SCAN, half a hole": 532.33, "LAK, whole hole": 532.27}, "mean_energy_eV": {"r²SCAN, whole hole": 538.42, "r²SCAN, half a hole": 538.78, "LAK, whole hole": 538.38}}, "change_from_the_perfect_film_eV": {"edge": {"r²SCAN, whole hole": 0.16, "r²SCAN, half a hole": -0.12, "LAK, whole hole": 0.08}, "mean energy": {"r²SCAN, whole hole": -0.04, "r²SCAN, half a hole": -0.05, "LAK, whole hole": 0.04}}, "run_times": ["r²SCAN ground state, with core levels and field gradients, in VASP, 2 runs (167 to 168 atoms): 660 to 1,333 s each on 16 vCPUs (AMD EPYC).", "r²SCAN single point with a core hole, and its absorption at that density, in VASP, 2 runs (167 to 168 atoms): 2,012 to 2,307 s each on 16 vCPUs (AMD EPYC, Intel Xeon).", "r²SCAN single point with half a core hole, and its absorption at that density, in VASP, 2 runs (167 to 168 atoms): 1,635 to 1,721 s each on 16 vCPUs (AMD EPYC).", "LAK single point with a core hole, and its absorption at that density, in VASP, 2 runs (167 to 168 atoms): 2,142 to 3,694 s each on 16 vCPUs (AMD EPYC, Intel Xeon).", "LAK ground state, with core levels and field gradients, in VASP, 2 runs (167 to 168 atoms): 508 to 1,247 s each on 16 vCPUs (Intel Xeon)."]}